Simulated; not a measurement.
{"formula": "Tl9GdTe6", "space_group": "I4/m", "property": "lattice thermal conductivity", "of": {"temperature_K": 300}, "method": {"name": "harmonic phonons by finite displacements in r²SCAN+rVV10", "program": "Our DFT code for the forces and phonopy 4.13 for the interpolation, with our own scripts for the force constants and sums", "known_error": "In our tests of r²SCAN, 11 of 136 crystals with a measured structure had an imaginary mode, and in 7 crystals whose lowest mode was at 20i to 73i cm⁻¹, VASP's lay within 9 cm⁻¹ of it."}, "notes": ["Wavevectors q are in the reciprocal axes of the conventional cell.", "The vibrations are calculated without spin–orbit coupling, which can shift them with such heavy atoms.", "The remaining notes are on the crystal's structure and ground state.", "Without spin–orbit coupling, a narrow gap in r²SCAN+rVV10 of a compound of Sb, Te, Hg or Tl can be too wide as well as too narrow.", "With spin–orbit coupling a gap in r²SCAN+rVV10 is usually too narrow, so it needn't be nearer the real one than the gap without.", "r²SCAN+rVV10 can choose the wrong magnetic order, or give one to a crystal that really has none."], "caution": "Some of these results are doubtful; see the notes after them.", "structure": {"cell": {"a": 8.886, "c": 13.161}, "sites": [["Tl", "2a", 0, 0, 0], ["Tl", "16i", 0.1392, 0.3456, 0.1602], ["Gd", "2b", 0, 0, 0.5], ["Te", "4e", 0, 0, 0.264], ["Te", "8h", 0.1762, 0.6502, 0]], "relaxed_in": "r²SCAN+rVV10", "starting_structure": "a calculated one from the Materials Project"}, "values": {"conductivity_W_per_m_K": null}, "ground_state": {"method": "r²SCAN+rVV10", "program": "our DFT code", "energy_above_hull_meV_per_atom": 0, "magnetic_order": "ferromagnetic", "kind_of_order_is_decided_in_this_method": false}, "notes_on_the_results": {"notes": ["Those differ slightly, which adds to the error of any difference between the runs, and can by itself fail a check.", "No conductivity was calculated, since the Boltzmann equation needs every phonon to be real.", "There are imaginary modes at 1 of the 4 wavevectors that were calculated. The lowest calculated mode is 10i cm⁻¹ at the zone-boundary point q = (0, 0, 1). It has 84% of its kinetic energy on Tl. Tl moves furthest. So the crystal would probably distort at 0 K, unless zero-point motion prevents it. Heat can make such a structure stable, which harmonic phonons can't show.", "The remaining notes are on the crystal's structure and ground state.", "The magnetic order is undecided, since the lowest states are too close to rank with confidence. The spins lie 8.9 Å or more apart and hardly couple, so they would be paramagnetic at all but the lowest temperatures."]}, "run_times": {"this_property": ["Our DFT code, r²SCAN+rVV10 single point, 65 runs (spin-polarised): from 24 s (16 atoms, 128 k-points) to 4.6 min (32 atoms, 64 k-points) on 16 vCPUs, summing to 2.9 h.", "Our DFT code, PBEsol single point (16 atoms, 16 k-points, spin-polarised): 14 s on 4 vCPUs (AMD EPYC).", "Our DFT code, PBEsol single point (16 atoms, 128 k-points, spin-polarised): 10 s on 16 vCPUs (AMD EPYC).", "Our DFT code, PBEsol relaxation, 2 runs (16 atoms, spin-polarised): 13 s (75 k-points, 2 steps) and 25 s (4×4×4 k-mesh, 6 steps) on 16 vCPUs (AMD EPYC).", "Our DFT code, PBEsol single point with band energies, 3 runs (16 atoms, 75 k-points, spin-polarised): from 12 s (bands at 6 k-points) to 31 s (bands at 43 k-points) on 16 vCPUs (AMD EPYC), summing to 56 s.", "Our DFT code, PBEsol DFPT permittivity and Born charges with their ground state (16 atoms, 75 k-points, 144-point k-mesh for the field's response in a reduced basis, spin-polarised): 7.0 min on 32 vCPUs (AMD EPYC).", "Our DFT code, PBEsol DFPT permittivity and Born charges with their ground state (16 atoms, 300 k-points, further k-points of its own for the field's response, spin-polarised): 5.7 min on 16 vCPUs (Intel Xeon).", "phonopy, phonon spectrum and thermal properties from given force constants (16 atoms): 8 s on 4 vCPUs (Intel Xeon).", "phonopy, phonon density of states from given force constants (16 atoms): 3 s on 4 vCPUs (Intel Xeon).", "Together these used 52 vCPU-hours."]}}